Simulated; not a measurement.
{"formula": "NbNi4Zn3", "space_group": "R-3m", "property": "optical response and colour of a metal", "method": {"name": "r²SCAN", "program": "dft", "known_error": "In our tests on 21 metals, its reflectance near 633 nm missed the measured one by 4 percentage points in the median, but by 19 to 28 in copper, TiN and AuAl₂, and in an earlier test by 38 in VN."}, "notes": ["The spectrum is that of independent particles, without local fields or spin–orbit coupling. The free electrons' damping isn't calculated, but taken as 0.1 eV. The transitions between bands are smeared by 0.1 eV, and their lifetimes, which would smooth peaks and dips, are left out.", "A reflectance is a flat surface's at normal incidence, and the colour is that of its mirror reflection in daylight. They and ε are means over polarisations. The film is free-standing and has that mean ε, and the sunlight is AM1.5G. The sphere is far smaller than the wavelength, and a value for a range is a mean over photon energy.", "The lowest plasmon is taken as the first energy at which ε₁ rises through zero with an ε₂ under 2, or under 5 if that zero is sharp. The strongest peak of energy loss can lie far higher. Over 8 eV ε₁ often grazes zero, so the plasmon can be many eV wide, and another zero could have counted. Its energy hasn't been tested against measurement."], "structure": {"cell": {"a": 4.141, "c": 19.896}, "sites": [["Nb", "3a", 0, 0, 0], ["Ni", "6c", 0, 0, 0.1254], ["Ni", "6c", 0, 0, 0.3767], ["Zn", "3b", 0, 0, 0.5], ["Zn", "6c", 0, 0, 0.2497]], "relaxed_in": "r²SCAN", "starting_structure": "a calculated one from the Alexandria database"}, "values": {"unscreened_plasma_energy_of_free_electrons_eV": 3.72, "polarisation_of_plasmon_and_onset": "none, as they are those of the mean ε", "lowest_plasmon_eV": 15.19, "interband_onset_eV": null, "reflectance_percent": {"450 nm": 58, "550 nm": 60, "633 nm": 60, "650 nm": 59}, "permittivity_at_633_nm": {"ε1": 6.6, "ε2": 36}, "interband_ε2": {"0.5 eV": 63, "0.75 eV": 47, "1 eV": 28, "1.25 eV": 21, "1.5 eV": 23, "2 eV": 35, "3 eV": 16, "5 eV": 7.8}, "colour_CIELAB": {"L*": 82, "a*": 0, "b*": 2, "C*": 2}, "sunlight_absorbed_by_an_opaque_piece_percent": 41, "daylight_through_a_10_nm_film_percent": 15, "width_of_hyperbolic_range_eV": 0.0, "absorption_of_a_small_sphere_in_water_um2_per_um3": {"400 to 700 nm": 12, "700 to 1350 nm": 5.0}, "mean_interband_ε2_from_800_to_2500_nm": 34}, "ground_state": {"method": "r²SCAN", "program": "dft", "energy_above_hull_meV_per_atom": 47, "magnetic_order": "none"}, "notes_on_the_results": {"notes": ["The mean ε₁ first rises through zero at 1.19 eV, but with an ε₂ of 23 that is too damped to count as a plasmon. The lowest zero that is sharp, or has little loss, is the plasmon at 15.19 eV.", "Up to 8 eV, the mean ε₂ of the transitions between bands has a local peak of 35 at 2.0 eV. It is already over 1 at 0.3 eV, the lowest energy that is looked at, so no onset is given. A clear window, in which it stays under 1 just above the plasmon, is looked for only where the plasmon lies under 5 eV.", "At 633 nm, depending on the polarisation, it reflects 59% across c and 63% along c, a contrast of 4 points.", "The absorption of a small sphere of it in water has no strong, clear peak between 0.5 and 5 eV, but rises to 67 μm² per μm³ by 5 eV. The sphere's plasmon needs ε₁ near −3.5 and a small ε₂.", "From 1.00 eV to 1.27 eV, ε₁ is negative for one polarisation and positive for another, and that is the widest of several such stretches. But to count as hyperbolic it has to be larger in size than ε₂ in both, and no such range is 0.05 eV wide. Within that stretch it comes nearest at 1.14 eV, where ε is −5.6 + 24i across c and 5.2 + 23i along c."]}, "run_times": {"this_property": ["r²SCAN single point with independent-particle optics (8 atoms, 784 k-points, 119 bands, k·p interpolation between the k-points): 90 s on 4 vCPUs (AMD EPYC)."]}}